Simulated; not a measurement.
{"formula": "Sc4Pt5In", "space_group": "P4/mmm", "property": "surface energy and work function", "of": {"face": "(1 0 1)", "termination": "half a plane of PtIn, with ScPt at 0.64 Å beneath it as cut"}, "method": {"name": "r²SCAN on a slab", "program": "dft", "known_error": "In our r²SCAN tests, work functions were 0.2 eV too low on average and up to 0.7 (37 faces of 16 crystals), and five elements' mean surface energies within 21% of measurement; compounds' are untested."}, "notes": ["The surface stress is rough: in our test on one face of a metal, it went from 0.8 to 1.9 N/m with the mesh and the thickness.", "The cut leaves half of one plane on each side, and a face that ends in a whole plane can have very different values.", "The cut breaks 29.1 Sc–Pt (2.78 to 2.86 Å), 12.7 Pt–Pt (3.28 to 3.30 Å), 7.3 Pt–In (2.89 Å), 7.3 Sc–Sc (3.30 Å), 3.6 In–In (3.30 Å) and 1.8 Sc–In (3.23 Å) bonds per nm², for the two new faces together.", "The slab is bare and stoichiometric. A learned potential (PET-OMat) chose its cut and starting positions, from which r²SCAN relaxed it. A reconstruction may have been missed, and no other thickness was tried.", "The values leave out spin–orbit coupling."], "caution": "The crystal's structure or ground state is in some doubt; see the notes after the results.", "values": {"surface_energy_J_per_m2": 1.68, "work_function_eV": 4.04, "tensile_surface_stress_averaged_over_directions_N_per_m": 0.9, "outer_atoms_move_out_from_slab_middle_A": {"Pt": -0.21, "In": 0.06}}, "structure": {"cell": {"a": 3.296, "c": 16.336}, "sites": [["Sc", "2g", 0, 0, 0.1007], ["Sc", "2g", 0, 0, 0.3024], ["Pt", "1c", 0.5, 0.5, 0], ["Pt", "2h", 0.5, 0.5, 0.2006], ["Pt", "2h", 0.5, 0.5, 0.3957], ["In", "1b", 0, 0, 0.5]], "relaxed_in": "r²SCAN", "starting_structure": "a calculated one from the Alexandria database", "slab": {"atoms": 80, "thickness_A": 12.9, "surface_cell": {"a": 6.59, "b": 16.67, "gamma": 90.0}}}, "ground_state": {"method": "r²SCAN", "program": "dft", "energy_above_hull_meV_per_atom": 33, "magnetic_order": "none"}, "notes_on_the_results": {"notes": ["Another cut of this face gives 1.74 J/m², as the mean of its two sides.", "Another cut of this face gives 1.67 J/m², as the mean of its two sides.", "The remaining notes are on the crystal's structure and ground state.", "Another structure of this formula, one from our own calculations in space group P4/m, lies 33 meV per atom below the crystal."]}, "run_times": {"this_property": ["The learned potential PET-OMat, first guess at the structure, which DFT may not use (10 atoms): 8 s on 4 vCPUs (AMD EPYC).", "The learned potential PET-OMat, screening and relaxations of candidate slabs, 3 runs (at most 112 atoms): from 36 s (1 face) to 3.4 min (15 faces) on 16 vCPUs (AMD EPYC), summing to 5.5 min.", "r²SCAN relaxation in a fixed cell, 5 runs (cell with vacuum): from 10 s (20 atoms, 64 k-points, 4 steps) to 8.2 min (80 atoms, 18 k-points, 6 steps) on 16 vCPUs, summing to 15 min.", "r²SCAN single point, 9 runs: from 17 s (20 atoms, 144 k-points, cell with vacuum) to 8.1 min (80 atoms, 36 k-points, cell with vacuum) on 16 vCPUs, summing to 24 min.", "Together these used 12 vCPU-hours.", "These runs were for 5 cuts of its faces together."]}}